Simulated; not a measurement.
{"formula": "GeSb2Te4", "space_group": "R-3m", "property": "vacancy", "of": {"defect": "Ge vacancy", "charge": 0}, "method": {"name": "r²SCAN+rVV10 supercell, relaxed in a fixed cell", "program": "dft", "known_error": "In 25 pure metals the vacancy's energy was 0.3 eV from the measured one on average and up to 1.1 eV off, and five vacancies other than O's in compounds with a gap were 0.2 to 1.1 eV too low; no alloy or metallic compound was checked, and of magnetic compounds only two oxides, whose O vacancies were 0.3 and 0.9 eV too high."}, "notes": ["It is in a supercell of 63 atoms that repeats every 12.8 Å.", "This functional tends to spread holes that may really be localised, with a distortion and a deep level, and no starting structure was made to localise a single one.", "Only the neutral defect was calculated, though in a crystal with a gap a charged one may cost less.", "The values leave out spin–orbit coupling.", "The remaining notes are on the crystal's structure and ground state.", "Without spin–orbit coupling, a narrow gap in r²SCAN+rVV10 of a compound of Sb, Te, Hg or Tl can be too wide as well as too narrow.", "With spin–orbit coupling a gap in r²SCAN+rVV10 is usually too narrow, so it needn't be nearer the real one than the gap without."], "caution": "Some of these results are doubtful; see the notes after them.", "values": {"formation_energy_with_its_atom_put_in_its_element_eV": -0.09, "the_same_with_no_atom_moved_eV": 0.05, "element_as": "Ge (space group Fd-3m)", "change_of_net_moment_muB": 0.0}, "structure": {"cell": {"a": 4.26, "c": 41.382}, "sites": [["Ge", "3a", 0, 0, 0], ["Sb", "6c", 0, 0, 0.4224], ["Te", "6c", 0, 0, 0.1302], ["Te", "6c", 0, 0, 0.2928]], "relaxed_in": "r²SCAN+rVV10", "starting_structure": "a calculated one from the Alexandria database"}, "ground_state": {"method": "r²SCAN+rVV10", "program": "dft", "energy_above_hull_meV_per_atom": 8, "magnetic_order": "none"}, "notes_on_the_results": {"notes": ["Since its energy is below zero, the perfect crystal would give up some Ge to the element.", "Relaxing moves the nearest atoms: 6 Te by under 0.01 Å.", "The crystal's gap in r²SCAN+rVV10 is 0.33 eV, and the vacancy leaves 2.0 holes in the valence band or near it. Electrons or holes crowd the band of so small a cell, and an estimate of that, 0.49 eV, has been taken off the energy. Even so, the vacancy's energy can lie 0.5 eV from a lone one's.", "A learned potential (PET-OMat) gave DFT its first guess, and found no other low minimum by pushing the atoms around this vacancy. Two further starting structures for DFT had a new bond between two of the vacancy's anions. Those gave no clearly lower form."]}, "run_times": {"this_property": ["The learned potential PET-OMat, relaxations of a supercell with a vacancy (62 atoms, 1 defect position): 32 s on 16 vCPUs (AMD EPYC).", "r²SCAN+rVV10 relaxation in a fixed cell, 4 runs (6 k-points): from 48 s (62 atoms, 5 steps) to 84 s (62 atoms, 7 steps) on 16 vCPUs (AMD EPYC), summing to 4.4 min.", "r²SCAN+rVV10 single point, 8 runs (62 atoms): from 24 s (6 k-points) to 98 s (6 k-points, spin-polarised) on 16 vCPUs (AMD EPYC), summing to 9.0 min.", "r²SCAN+rVV10 single point, 2 runs (7 atoms): 11 s (54 k-points) and 21 s (243 k-points) on 4 vCPUs (AMD EPYC).", "Together these used 3.7 vCPU-hours.", "Its runs, timed or not, include those on the perfect crystal, but not any shared ones behind its element's energy."]}}